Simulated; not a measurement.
{"formula": "La3Hf2O4N3", "space_group": "Imm2", "property": "spin–orbit splittings at the band edges", "method": {"name": "r²SCAN with spin–orbit coupling", "program": "dft", "known_error": "In our tests on 11 semiconductors with no atom heavier than tellurium, r²SCAN's split-off energies were typically 5% under the measured ones (in Carrier and Wei, arXiv:cond-mat/0403409), while its gaps are usually too narrow, and its spin splittings have had only one test against measurement (Sakano et al., arXiv:1205.3005)."}, "notes": ["The bands, and so the gap, were made self-consistent with spin–orbit coupling, with no atom moved.", "The remaining notes are on the crystal's structure and ground state.", "The gap in r²SCAN is typically 20 to 30% too narrow, by our tests."], "structure": {"cell": {"a": 4.254, "b": 20.898, "c": 4.086}, "sites": [["La", "2a", 0, 0, 0], ["La", "4d", 0, 0.1832, 0.1291], ["Hf", "4d", 0, 0.4004, 0.1183], ["O", "4d", 0, 0.2928, 0.1237], ["O", "4d", 0, 0.3851, 0.6286], ["N", "2b", 0, 0.5, 0.1859], ["N", "4d", 0, 0.1034, 0.6531]], "relaxed_in": "r²SCAN", "starting_structure": "a calculated one from the Alexandria database"}, "values": {"r²SCAN_gap_without_the_coupling_eV": 2.15, "r²SCAN_gap_with_the_coupling_eV": 2.14, "valence_top_at": "Γ", "conduction_bottom_at": "Γ", "valence_spin_splitting_meV": 0, "valence_spin_splitting_coefficient_α_eV_Å": 0.11, "conduction_spin_splitting_meV": 0, "conduction_spin_splitting_coefficient_α_eV_Å": "under 0.05"}, "ground_state": {"method": "r²SCAN", "program": "dft", "energy_above_hull_meV_per_atom": 80, "magnetic_order": "none"}, "notes_on_the_results": {"notes": ["Without the coupling, neither edge is a threefold level that lies clear of the other bands, so no split-off energy is given.", "Spins at the valence edge: the band's two branches lie within 1 meV of each other. Near Γ they part by 2αk, with a linear coefficient α of 0.11 eV Å along [1 0 0] and next to nothing across it. The spins keep mostly to one axis, along [0 1 0]. Their component along it makes up 97% of their squared length, with each direction of k weighted by its splitting squared. Rashba's pattern makes up 33% of the spins' squared length, with the same weights.", "Spins at the conduction edge: the band's two branches lie within 1 meV of each other. Near Γ they have no splitting that is linear in k, or one with a coefficient under 0.05 eV Å. The fit gives about 0.037, which is too small to be resolved here."]}, "run_times": {"this_property": ["r²SCAN+SOC single point with band energies (12 atoms, 64 k-points, with a search for the band edges over many further k-points): 38 s on 16 vCPUs (AMD EPYC)."]}}